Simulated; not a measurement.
{"formula": "C11H14ClNO3S", "space_group": "P-1", "property": "electric field gradients and quadrupole couplings", "method": {"name": "r²SCAN+rVV10", "program": "dft", "known_error": "In our tests on 74 crystals, 83 quadrupole couplings of various elements lay typically 10% from the measured ones, and within 25% four times in five, though small ones can be far off."}, "notes": ["The gradients are for atoms at rest. Vzz is the tensor's principal value of largest size. A coupling is the size of eQVzz/h, for the isotope's tabulated quadrupole moment Q (Stone, IAEA, INDC(NDS)-0833, 2021). A site's number counts its element's sites in the structure's order.", "Our tests had no ²H, and no ¹⁴N in a molecule. Where water or a CH₃, NH₃ or NH₄ group turns, a measured coupling is an average, and can be far smaller.", "The remaining notes are on the crystal's structure and ground state.", "In a crystal of molecules, the gap in r²SCAN+rVV10 was typically 35 to 45% narrower than by G₀W₀ in our tests."], "caution": "Some of these results are doubtful; see the notes after them.", "values": {"sites": {"C1": {"Vzz_1e21_V_per_m2": 3.15, "asymmetry": 0.16}, "C2": {"Vzz_1e21_V_per_m2": 3.49, "asymmetry": 0.07}, "C3": {"Vzz_1e21_V_per_m2": 3.29, "asymmetry": 0.36}, "C4": {"Vzz_1e21_V_per_m2": 2.62, "asymmetry": 0.36}, "C5": {"Vzz_1e21_V_per_m2": -1.74, "asymmetry": 0.51}, "C6": {"Vzz_1e21_V_per_m2": -3.23, "asymmetry": 0.62}, "C7": {"Vzz_1e21_V_per_m2": 1.04, "asymmetry": 0.04}, "C8": {"Vzz_1e21_V_per_m2": 0.86, "asymmetry": 0.04}, "C9": {"Vzz_1e21_V_per_m2": 0.85, "asymmetry": 0.23}, "C10": {"Vzz_1e21_V_per_m2": 0.78, "asymmetry": 0.82}, "C11": {"Vzz_1e21_V_per_m2": 3.89, "asymmetry": 0.94}, "H1": {"Vzz_1e21_V_per_m2": 2.85, "asymmetry": 0.05, "isotope": "2H", "quadrupole_coupling_size_MHz": 0.197, "highest_NQR_line_MHz": 0.151}, "H2": {"Vzz_1e21_V_per_m2": 2.86, "asymmetry": 0.04, "isotope": "2H", "quadrupole_coupling_size_MHz": 0.198, "highest_NQR_line_MHz": 0.15}, "H3": {"Vzz_1e21_V_per_m2": 2.8, "asymmetry": 0.06, "isotope": "2H", "quadrupole_coupling_size_MHz": 0.194, "highest_NQR_line_MHz": 0.148}, "H4": {"Vzz_1e21_V_per_m2": 2.75, "asymmetry": 0.03, "isotope": "2H", "quadrupole_coupling_size_MHz": 0.19, "highest_NQR_line_MHz": 0.144}, "H5": {"Vzz_1e21_V_per_m2": 2.77, "asymmetry": 0.04, "isotope": "2H", "quadrupole_coupling_size_MHz": 0.192, "highest_NQR_line_MHz": 0.146}, "H6": {"Vzz_1e21_V_per_m2": 2.81, "asymmetry": 0.04, "isotope": "2H", "quadrupole_coupling_size_MHz": 0.194, "highest_NQR_line_MHz": 0.147}, "H7": {"Vzz_1e21_V_per_m2": 2.89, "asymmetry": 0.07, "isotope": "2H", "quadrupole_coupling_size_MHz": 0.199, "highest_NQR_line_MHz": 0.153}, "H8": {"Vzz_1e21_V_per_m2": 2.77, "asymmetry": 0.06, "isotope": "2H", "quadrupole_coupling_size_MHz": 0.191, "highest_NQR_line_MHz": 0.146}, "H9": {"Vzz_1e21_V_per_m2": 2.77, "asymmetry": 0.05, "isotope": "2H", "quadrupole_coupling_size_MHz": 0.191, "highest_NQR_line_MHz": 0.146}, "H10": {"Vzz_1e21_V_per_m2": 2.72, "asymmetry": 0.04, "isotope": "2H", "quadrupole_coupling_size_MHz": 0.188, "highest_NQR_line_MHz": 0.143}, "H11": {"Vzz_1e21_V_per_m2": 2.82, "asymmetry": 0.04, "isotope": "2H", "quadrupole_coupling_size_MHz": 0.195, "highest_NQR_line_MHz": 0.148}, "H12": {"Vzz_1e21_V_per_m2": 2.84, "asymmetry": 0.04, "isotope": "2H", "quadrupole_coupling_size_MHz": 0.197, "highest_NQR_line_MHz": 0.149}, "H13": {"Vzz_1e21_V_per_m2": 2.85, "asymmetry": 0.04, "isotope": "2H", "quadrupole_coupling_size_MHz": 0.197, "highest_NQR_line_MHz": 0.15}, "H14": {"Vzz_1e21_V_per_m2": 3.19, "asymmetry": 0.2, "isotope": "2H", "quadrupole_coupling_size_MHz": 0.22, "highest_NQR_line_MHz": 0.177}, "O1": {"Vzz_1e21_V_per_m2": 11.4, "asymmetry": 0.13, "isotope": "17O", "quadrupole_coupling_size_MHz": 7.06, "highest_NQR_line_MHz": 2.11}, "O2": {"Vzz_1e21_V_per_m2": 12.4, "asymmetry": 0.05, "isotope": "17O", "quadrupole_coupling_size_MHz": 7.65, "highest_NQR_line_MHz": 2.29}, "O3": {"Vzz_1e21_V_per_m2": -16.2, "asymmetry": 0.07, "isotope": "17O", "quadrupole_coupling_size_MHz": 10.1, "highest_NQR_line_MHz": 3.01}, "N": {"Vzz_1e21_V_per_m2": -8.63, "asymmetry": 0.42, "isotope": "14N", "quadrupole_coupling_size_MHz": 4.27, "highest_NQR_line_MHz": 3.65}, "S": {"Vzz_1e21_V_per_m2": 5.38, "asymmetry": 0.12, "isotope": "33S", "quadrupole_coupling_size_MHz": 9.03, "highest_NQR_line_MHz": 4.53}, "Cl": {"Vzz_1e21_V_per_m2": 36.0, "asymmetry": 0.17, "Vzz_axis": "towards a neighbouring C", "isotope": "35Cl", "quadrupole_coupling_size_MHz": 71.1, "highest_NQR_line_MHz": 35.7}}}, "structure": {"cell": {"a": 8.689, "b": 8.754, "c": 8.748, "alpha": 103.38, "beta": 105.6, "gamma": 93.52}, "sites": [["C", "2i", 0.0294, 0.2716, 0.1143], ["C", "2i", 0.039, 0.8388, 0.8232], ["C", "2i", 0.0427, 0.7195, 0.0448], ["C", "2i", 0.1796, 0.938, 0.9176], ["C", "2i", 0.1817, 0.8214, 0.1424], ["C", "2i", 0.2513, 0.9294, 0.077], ["C", "2i", 0.2742, 0.2823, 0.7611], ["C", "2i", 0.2751, 0.3788, 0.5117], ["C", "2i", 0.3421, 0.5712, 0.7866], ["C", "2i", 0.3556, 0.404, 0.6961], ["C", "2i", 0.4672, 0.6175, 0.2743], ["H", "2i", 0.0155, 0.1523, 0.3008], ["H", "2i", -0.008, 0.6339, 0.0954], ["H", "2i", 0.1378, 0.3514, 0.1872], ["H", "2i", 0.1452, 0.2907, 0.729], ["H", "2i", 0.1508, 0.404, 0.4934], ["H", "2i", 0.215, 0.5834, 0.7712], ["H", "2i", 0.2348, 0.0228, 0.8694], ["H", "2i", 0.2891, 0.1614, 0.7048], ["H", "2i", 0.2734, 0.2579, 0.4417], ["H", "2i", 0.3212, 0.3067, 0.8947], ["H", "2i", 0.3354, 0.46, 0.4619], ["H", "2i", 0.4042, 0.5964, 0.9175], ["H", "2i", 0.3925, 0.6586, 0.7364], ["H", "2i", 0.4679, 0.1519, 0.5671], ["O", "2i", 0.1552, 0.696, 0.3767], ["O", "2i", 0.288, 0.9724, 0.4549], ["O", "2i", 0.3552, 0.5224, 0.1793], ["N", "2i", 0.4397, 0.7601, 0.3669], ["S", "2i", 0.2577, 0.814, 0.3485], ["Cl", "2i", 0.4272, 0.055, 0.188]], "relaxed_in": "r²SCAN+rVV10", "starting_structure": "a measured one from the Crystallography Open Database"}, "ground_state": {"method": "r²SCAN+rVV10", "program": "dft", "energy_above_hull_meV_per_atom": 226, "magnetic_order": "none"}, "notes_on_the_results": {"notes": ["By Löwdin's projections, Cl's p orbital along the axis of Vzz holds 1.26 electrons, and the two across it 1.93 each on average. These counts move charge from anions to cations, so they compare only between sites with like neighbours, and to about 0.03 electron. In our tests such counts followed large changes of a gradient, but not always those of about 10%.", "Where the asymmetry is near 1, Vzz's sign and axis say little.", "The remaining notes are on the crystal's structure and ground state.", "Its volume ends 8% smaller and its cell's c ends 6% shorter than in the measured structure from which it began. The calculation leaves out thermal and zero-point expansion."]}, "run_times": {"this_property": ["r²SCAN+rVV10 single point with electric field gradients (62 atoms, 80 k-points): 45 s on 16 vCPUs (Intel Xeon).", "r²SCAN+rVV10 single point (62 atoms, 80 k-points): 65 s on 16 vCPUs (Intel Xeon).", "Together these used 29 vCPU-minutes."]}}